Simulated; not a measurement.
{"formula": "AlCl3", "space_group": "C2/m", "property": "relaxed structure and ground state", "method": {"name": "PBEsol", "program": "dft", "in_general": "The crystal is relaxed with density functional theory in a plane-wave PAW code, using PBEsol, a GGA functional, with spin. DFT starts from a learned potential's guess (PET-MAD or PET-OMat) where that lies near the starting structure, and from the starting structure too where the guess goes far. A few collinear magnetic orders are tried wherever a moment survives, and the relaxation keeps the starting symmetry unless such an order lowers it. All this is at 0 K, for perfectly ordered crystals, without zero-point energy, spin–orbit coupling, a Hubbard U or long-range dispersion forces."}, "values": {"volume_Å3_per_atom": 24.19, "density_g_per_cm3": 2.29, "formation_energy_eV_per_atom": -1.612, "band_gap_eV": 5.33, "least_direct_gap_eV": 5.36, "magnetic_order": "none"}, "structure": {"cell": {"a": 5.934, "b": 10.276, "c": 6.621, "beta": 106.49}, "sites": [["Al", "4g", 0, 0.1666, 0], ["Cl", "4i", 0.2068, 0, 0.2095], ["Cl", "8j", 0.2541, 0.1797, 0.7908]], "relaxed_in": "PBEsol", "starting_structure": "a measured one from the Crystallography Open Database", "before_relaxation": {"space_group": "C2/m", "cell": {"a": 5.914, "b": 10.234, "c": 6.148, "beta": 108.25}, "sites": [["Al", "4g", 0, 0.1662, 0], ["Cl", "4i", 0.2147, 0, 0.2263], ["Cl", "8j", 0.2482, 0.1787, 0.7752]]}}, "measured": ["Measured at an unlisted temperature: a = 5.914 Å, b = 10.234 Å, c = 6.148 Å and β = 108.25° (Zhurnal Neorganicheskoi Khimii 37, 266, 1992; COD 1535669). The relaxed volume is 9.6% larger. In the measured cell, the relaxed fractional coordinates put every atom within 0.10 Å of its measured place."], "notes_on_the_results": {"notes": ["Relaxed AlCl₃: space group C2/m, 8 atoms in the primitive cell, 24.19 Å³ per atom, 2.29 g/cm³", "Neighbours: Al has 6 Cl at 2.32 Å [AlCl₆ octahedron, angles 85 to 94°]. Cl1 has 2 Al at 2.32 Å (95° apart). Cl2 has 2 Al at 2.32 Å (95° apart). The shortest Al–Al distance is 3.42 Å.", "The strongest bonds, judged by their lengths, form layers, and the shortest contact between those is Cl–Cl at 4.10 Å.", "Formation energy: −1.612 eV per atom, from fcc Al (space group Fm-3m) and Cl₂ molecules.", "Magnetism: no moments survive from a start with parallel spins.", "Band gap (PBEsol): 5.33 eV, indirect, from the zone-boundary point k = (0, 1, 0) to the zone-boundary point k = (0.5, 0.5, −0.5). The least direct gap is 5.36 eV, at the zone-boundary point k = (0, 1, 0). Here k is in the reciprocal axes of the conventional cell."]}, "run_times": {"this_calculation": ["PBEsol single point (8 atoms, 60 k-points, spin-polarised): 4 s on 4 vCPUs (AMD EPYC).", "PBEsol relaxation (8 atoms, 60 k-points, 9 steps): 7 s on 4 vCPUs (AMD EPYC).", "PBEsol relaxation (8 atoms, 192 k-points, 2 steps): 4 s on 16 vCPUs (AMD EPYC).", "PBEsol single point with band energies, 3 runs (8 atoms, 48 k-points): from 3 s (bands at 41 k-points) to 6 s (bands at 118 k-points) on 4 vCPUs (AMD EPYC), summing to 12 s.", "Together these used 2.6 vCPU-minutes."]}}